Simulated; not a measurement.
{"formula": "Ga2Se3", "space_group": "I4_1md", "property": "Seebeck coefficient against doping and temperature", "of": {"carriers": "electrons"}, "method": {"name": "Boltzmann equation at a constant relaxation time, on r²SCAN's bands with spin–orbit coupling and without rVV10", "program": "The DFT code and BoltzTraP2 26.3.1", "known_error": "In our only tests with gaps over 1 eV in r²SCAN, on three oxides and TiCoSb, whose gaps reach 2.2 eV, it fell short of all 14 measured coefficients, typically by a third."}, "notes": ["BoltzTraP2 interpolated the bands from 140 k-points that symmetry leaves distinct, and misses further points near the edges by about 1 meV.", "Each mass is that of one parabolic band with as many electrons and the same conductivity or Seebeck coefficient.", "The values without an axis are for grains of all orientations side by side.", "While one sign of carrier conducts, the coefficient depends on how the relaxation time changes with energy, and not on its length. The second set of values has scattering in proportion to the density of states, which in doped crystals missed measurements by more, nearly always falling short, and sometimes had the wrong sign.", "The highest power factor is sought among the dopings of 10¹⁷ to 10²¹ per cm³ that give the coefficient the carriers' own sign, and leave the Fermi level within 0.5 eV of the gap.", "Doping only moves the Fermi level in the static crystal's bands, which is crude at 10²¹ per cm³. Phonon drag and polarons are left out, and whether the crystal can be so doped or so heated isn't calculated.", "The remaining notes are on the crystal's structure and ground state.", "The gap in r²SCAN+rVV10 is typically 20 to 30% too narrow, by our tests."], "caution": "The crystal's structure or ground state is in some doubt; see the notes after the results.", "values": {"net_doping_per_cm3": [1e+18, 1e+19, 1e+20, 1e+21], "seebeck_coefficient_microvolt_per_K": {"300 K": [-522, -326, -147, -48], "600 K": [-620, -423, -232, -86], "900 K": [-679, -481, -287, -117]}, "seebeck_coefficient_with_scattering_by_density_of_states_microvolt_per_K": {"300 K": [-463, -269, -100, 8], "600 K": [-552, -355, -165, -19], "900 K": [-607, -409, -215, -53]}, "seebeck_coefficient_by_axis_microvolt_per_K": {"a": {"300 K": [-523, -327, -148, -49], "600 K": [-622, -424, -234, -91], "900 K": [-683, -485, -291, -122]}, "c": {"300 K": [-520, -324, -145, -46], "600 K": [-617, -419, -229, -76], "900 K": [-671, -473, -278, -103]}}, "conductivity_over_relaxation_time_1e18_per_ohm_m_s": {"300 K": [0.059, 0.59, 5.7, 41], "600 K": [0.052, 0.52, 5.0, 37], "900 K": [0.044, 0.43, 4.2, 33]}, "conductivity_over_relaxation_time_by_axis_1e18_per_ohm_m_s": {"a": {"300 K": [0.061, 0.61, 6.0, 43], "600 K": [0.055, 0.54, 5.3, 40], "900 K": [0.046, 0.46, 4.5, 35]}, "c": {"300 K": [0.055, 0.55, 5.3, 38], "600 K": [0.048, 0.47, 4.6, 33], "900 K": [0.039, 0.39, 3.7, 28]}}, "fermi_level_above_the_conduction_band_bottom_eV": {"300 K": [-0.09, -0.03, 0.05, 0.23], "600 K": [-0.24, -0.12, 0.01, 0.21], "900 K": [-0.43, -0.25, -0.06, 0.18]}, "conductivity_mass_in_electron_masses": {"300 K": [0.48, 0.48, 0.49, 0.68], "600 K": [0.54, 0.54, 0.56, 0.76], "900 K": [0.65, 0.65, 0.67, 0.86]}, "seebeck_mass_in_electron_masses": {"300 K": [1.2, 1.3, 1.3, 1.6], "600 K": [1.3, 1.3, 1.4, 1.5], "900 K": [1.4, 1.4, 1.4, 1.5]}, "highest_power_factor_over_relaxation_time_1e10_W_per_m_K2_s": {"300 K": 13, "600 K": 33, "900 K": 50}, "doping_at_that_power_factor_per_cm3": {"300 K": 1e+20, "600 K": 4e+20, "900 K": 5e+20}, "seebeck_coefficient_at_that_power_factor_microvolt_per_K": {"300 K": -135, "600 K": -143, "900 K": -163}, "gap_of_these_bands_eV": 2.22}, "structure": {"cell": {"a": 7.072, "c": 10.95}, "sites": [["Ga", "8b", 0, 0.2328, 0], ["Se", "4a", 0, 0, 0.6212], ["Se", "8b", 0, 0.2454, 0.22]], "relaxed_in": "r²SCAN+rVV10", "starting_structure": "a calculated one from the Open Quantum Materials Database"}, "ground_state": {"method": "r²SCAN+rVV10", "program": "dft", "energy_above_hull_meV_per_atom": 27, "magnetic_order": "none"}, "notes_on_the_results": {"notes": ["The bands have a gap of 2.22 eV, against a gap of 2.32 eV without spin–orbit coupling.", "Within 0.3 eV of their bottom, the conduction bands have minima at the zone-boundary point k = (0.5, 0, 0.5) (4 valleys), at Γ (one valley, 0.03 eV higher), at Γ (one valley, 0.20 eV higher) and at Γ (one valley, 0.24 eV higher). Here k is in the reciprocal axes of the conventional cell. Valleys with a barrier of under 15 meV between them count as one.", "The remaining notes are on the crystal's structure and ground state.", "The crystal lies 27 meV per atom above another structure of this formula, a measured one (COD 2020137) in space group Cc."]}, "run_times": {"this_property": ["r²SCAN single point, 2 runs (10 atoms): 11 s (75 k-points) and 15 s (144 k-points) on 4 vCPUs (AMD EPYC).", "r²SCAN single point with band energies, 2 runs (10 atoms, 75 k-points): 15 s (bands at 18 k-points) and 20 s (bands at 42 k-points) on 4 vCPUs (AMD EPYC).", "r²SCAN+SOC single point with band energies, 3 runs (10 atoms, 75 k-points): from 20 s (bands at 22 k-points) to 64 s (bands at 89 k-points) on 16 vCPUs (AMD EPYC), summing to 2.0 min.", "BoltzTraP2, band interpolation and Boltzmann transport (10 atoms, 18 bands, 140 irreducible k-points): 6 s on 4 vCPUs (AMD EPYC).", "BoltzTraP2, band interpolation and search for valleys (10 atoms, 18 bands, 140 irreducible k-points): 3 s on 4 vCPUs (AMD EPYC).", "Together these used 36 vCPU-minutes."]}}